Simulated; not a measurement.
{"material": "amorphous P₀.₆Zr₀.₄O₂.₃ on monolayer WS₂", "family": "amorphous insulators on monolayer channels", "design": {"channel": "WS2", "host": "P", "guest": "Zr", "share": 0.4, "nitrogen": 0}, "what": "one cell of amorphous P₀.₆Zr₀.₄O₂.₃", "formula": "Zr12O69P18", "method": "Quenched from the melt with the learned potential PET-MAD, which also gave the vibrations, and relaxed with its cell in r²SCAN (our DFT code). The gap with vibrations is from one snapshot, so its difference from the gap at rest is noisy. A gap is at Γ. It passes over one filled level for every 20 anions, and up to as many empty ones that are spread over fewer than ten atoms. The optical permittivity is from r²SCAN in VASP.", "check_against_measurements": {"summary": "This method failed its check, against 20 barriers for holes by photoemission on MoS₂ and WS₂ of one or more layers. A change of insulator was 1.31 eV off (root mean square), where 0.5 was allowed and predicting no change gives 1.28. The values were 1.0 eV off, and the worst, one each of TiO₂ and ZnO, 2.5 eV. Three changes of channel on silica were 0.95 eV off, against 0.57. Six conduction edges by internal photoemission were from 0.4 eV too low to 1.4 eV too high. These figures are from before hydrogen was tethered to the anions in the melt. The channel's gap, which the barrier for electrons subtracts, is unchecked, as are the density, the permittivity and the bonds.", "properties": {}}, "caveats": ["By our own rule, a cell is partly crystallised if its cations' strongest Bragg peak is over half a perfect crystal's. Glassy ones have 0.15 to 0.4 of it, and some lie between.", "The hybrid's gaps of these glasses can miss those of real films by about 2 eV either way. Silica's is 9.9 eV against a measured 8.9 (Afanas'ev and Stesmans, 2000)."], "quench_ps": 13.8, "partly_crystallised": false, "density_g_cm3": 3.001, "optical_permittivity_zz": 2.763, "gap_ev": {"r2scan": 4.62, "hse06": 5.768, "dielectric_dependent_pbe0": 7.695, "dielectric_dependent_pbe0_with_vibrations": 7.371}, "cations": {"P": {"anions_around": 4.0, "median_bond_angstrom": 1.525}, "Zr": {"anions_around": 5.833, "median_bond_angstrom": 2.071}}, "largest_force_left_ev_angstrom": 0.046, "structure_from_learned_potential": {"lattice_angstrom": [[11.512, 0.0, 0.0], [0.0, 11.512, 0.0], [0.0, 0.0, 11.512]], "sites_fractional": [["P", 0.7513, 0.428, 0.0192], ["P", 0.2853, 0.705, 0.9878], ["P", 0.5075, 0.442, 0.4586], ["Zr", 0.0456, 0.11, 0.2068], ["Zr", 0.0775, 0.7811, 0.1821], ["O", 0.3556, 0.9095, 0.6511], ["O", 0.4051, 0.145, 0.1403], ["P", 0.788, 0.1792, 0.5527], ["O", 0.0337, 0.6078, 0.0676], ["O", 0.1694, 0.8176, 0.5826], ["O", 0.6191, 0.6811, 0.8575], ["O", 0.9602, 0.3626, 0.4356], ["O", 0.1951, 0.6883, 0.89], ["P", 0.8421, 0.8097, 0.0756], ["O", 0.5639, 0.8769, 0.3421], ["O", 0.8046, 0.6748, 0.0798], ["O", 0.1682, 0.4888, 0.4897], ["O", 0.1862, 0.7812, 0.3222], ["O", 0.7598, 0.3063, 0.5732], ["O", 0.1486, 0.4331, 0.7247], ["O", 0.0042, 0.5255, 0.8457], ["O", 0.0909, 0.399, 0.0337], ["P", 0.3169, 0.7999, 0.3269], ["O", 0.4846, 0.1515, 0.5916], ["Zr", 0.4907, 0.0097, 0.2286], ["O", 0.8765, 0.8353, 0.2026], ["Zr", 0.7885, 0.4792, 0.5649], ["Zr", 0.0482, 0.5163, 0.373], ["O", 0.1118, 0.265, 0.5644], ["O", 0.9239, 0.1674, 0.5269], ["O", 0.5872, 0.9325, 0.5525], ["O", 0.8827, 0.0775, 0.2815], ["O", 0.0164, 0.7494, 0.7102], ["O", 0.6675, 0.066, 0.2411], ["O", 0.8354, 0.6769, 0.853], ["Zr", 0.2545, 0.378, 0.5894], ["Zr", 0.8573, 0.7413, 0.3874], ["O", 0.7165, 0.3075, 0.0218], ["O", 0.3483, 0.912, 0.2654], ["O", 0.4636, 0.4793, 0.3397], ["Zr", 0.5614, 0.8277, 0.9614], ["O", 0.6973, 0.4986, 0.1264], ["O", 0.2386, 0.0077, 0.4883], ["O", 0.9626, 0.8166, 0.5095], ["P", 0.7624, 0.0633, 0.3285], ["P", 0.7245, 0.612, 0.8277], ["Zr", 0.0769, 0.2406, 0.9538], ["O", 0.4076, 0.1023, 0.819], ["P", 0.323, 0.2005, 0.8367], ["O", 0.3235, 0.5904, 0.0451], ["O", 0.9787, 0.1524, 0.0535], ["P", 0.4476, 0.2005, 0.4747], ["O", 0.4171, 0.4603, 0.5537], ["O", 0.7266, 0.6528, 0.2788], ["O", 0.346, 0.8124, 0.4618], ["O", 0.5349, 0.3065, 0.4494], ["O", 0.572, 0.9235, 0.821], ["Zr", 0.4984, 0.0026, 0.6936], ["Zr", 0.3435, 0.529, 0.213], ["O", 0.3514, 0.2629, 0.9607], ["O", 0.8812, 0.5824, 0.4604], ["O", 0.7361, 0.1584, 0.4229], ["O", 0.7444, 0.8729, 0.0201], ["O", 0.5877, 0.6878, 0.1061], ["O", 0.6986, 0.7614, 0.4796], ["P", 0.0215, 0.2495, 0.4721], ["O", 0.1972, 0.1986, 0.1051], ["P", 0.6949, 0.6342, 0.1545], ["O", 0.6262, 0.4938, 0.4868], ["O", 0.9971, 0.6758, 0.3022], ["O", 0.5198, 0.9386, 0.0804], ["O", 0.3808, 0.6946, 0.2811], ["O", 0.1982, 0.1562, 0.8581], ["O", 0.8853, 0.4511, 0.024], ["O", 0.7234, 0.5634, 0.7044], ["O", 0.0235, 0.9655, 0.6671], ["O", 0.3459, 0.3556, 0.1527], ["O", 0.9601, 0.811, 0.01], ["P", 0.0036, 0.4809, 0.0909], ["P", 0.0363, 0.8488, 0.6189], ["P", 0.2734, 0.9002, 0.5456], ["O", 0.7443, 0.0959, 0.6375], ["O", 0.4652, 0.1165, 0.3769], ["O", 0.7157, 0.4946, 0.9055], ["O", 0.0718, 0.1924, 0.3633], ["O", 0.9368, 0.4473, 0.6584], ["O", 0.76, 0.9444, 0.402], ["O", 0.1891, 0.5297, 0.2627], ["P", 0.3271, 0.2391, 0.0961], ["P", 0.0216, 0.4278, 0.7571], ["O", 0.0853, 0.9529, 0.1949], ["P", 0.6392, 0.8746, 0.4485], ["O", 0.3277, 0.255, 0.4796], ["Zr", 0.0168, 0.6923, 0.8717], ["O", 0.3915, 0.7692, 0.9434], ["O", 0.3287, 0.292, 0.7442], ["O", 0.9913, 0.3127, 0.8189], ["O", 0.9784, 0.4475, 0.2152], ["O", 0.2198, 0.7771, 0.0807]]}, "structure_after_r2scan": {"lattice_angstrom": [[11.226, -0.263, 0.186], [-0.263, 11.927, 0.099], [0.186, 0.099, 11.399]], "sites_fractional": [["P", 0.7451, 0.4144, 0.0293], ["P", 0.2832, 0.7132, 0.984], ["P", 0.5125, 0.4402, 0.4547], ["Zr", 0.0622, 0.1112, 0.2156], ["Zr", 0.0715, 0.788, 0.1884], ["O", 0.3581, 0.9398, 0.6388], ["O", 0.4286, 0.1659, 0.1259], ["P", 0.7693, 0.1814, 0.5522], ["O", 0.0298, 0.5988, 0.0624], ["O", 0.171, 0.8299, 0.5871], ["O", 0.6125, 0.6777, 0.8726], ["O", 0.9633, 0.3526, 0.436], ["O", 0.1986, 0.6895, 0.8836], ["P", 0.8272, 0.7861, 0.0909], ["O", 0.573, 0.8928, 0.3139], ["O", 0.7793, 0.6576, 0.0943], ["O", 0.166, 0.479, 0.497], ["O", 0.1848, 0.787, 0.3227], ["O", 0.7443, 0.2992, 0.5888], ["O", 0.155, 0.4203, 0.7355], ["O", 0.0069, 0.5246, 0.8402], ["O", 0.097, 0.401, 0.0338], ["P", 0.3194, 0.8101, 0.3221], ["O", 0.4803, 0.1604, 0.5708], ["Zr", 0.4948, 0.0233, 0.2079], ["O", 0.8607, 0.8128, 0.2177], ["Zr", 0.7853, 0.4664, 0.587], ["Zr", 0.0578, 0.5083, 0.3707], ["O", 0.1022, 0.2582, 0.5777], ["O", 0.9077, 0.1662, 0.5359], ["O", 0.5753, 0.9357, 0.5293], ["O", 0.8859, 0.1099, 0.2752], ["O", 0.0146, 0.7609, 0.7246], ["O", 0.6696, 0.0919, 0.2298], ["O", 0.8318, 0.6625, 0.868], ["Zr", 0.2527, 0.3696, 0.5896], ["Zr", 0.8559, 0.711, 0.3993], ["O", 0.706, 0.2982, 0.0186], ["O", 0.3508, 0.9169, 0.2505], ["O", 0.4745, 0.4949, 0.3423], ["Zr", 0.5652, 0.8425, 0.9419], ["O", 0.7053, 0.467, 0.1513], ["O", 0.2324, 0.0096, 0.4692], ["O", 0.9616, 0.7937, 0.5151], ["P", 0.7612, 0.0886, 0.3209], ["P", 0.7136, 0.6032, 0.8466], ["Zr", 0.0938, 0.2451, 0.9588], ["O", 0.4313, 0.117, 0.8131], ["P", 0.3419, 0.2063, 0.8315], ["O", 0.3223, 0.6065, 0.0442], ["O", 0.9973, 0.1518, 0.0615], ["P", 0.4394, 0.2062, 0.4546], ["O", 0.4201, 0.4491, 0.5536], ["O", 0.7236, 0.6157, 0.3018], ["O", 0.3496, 0.8299, 0.4558], ["O", 0.5307, 0.3123, 0.424], ["O", 0.5823, 0.9289, 0.7997], ["Zr", 0.518, 0.0232, 0.6747], ["Zr", 0.3679, 0.5451, 0.2068], ["O", 0.369, 0.2773, 0.95], ["O", 0.8847, 0.5647, 0.4776], ["O", 0.7279, 0.1766, 0.4186], ["O", 0.7345, 0.8504, 0.0327], ["O", 0.5596, 0.6189, 0.1451], ["O", 0.7008, 0.7844, 0.454], ["P", 0.0175, 0.2447, 0.4793], ["O", 0.2163, 0.2141, 0.1101], ["P", 0.6818, 0.5943, 0.1813], ["O", 0.6345, 0.4838, 0.493], ["O", 0.9994, 0.6645, 0.3028], ["O", 0.5244, 0.952, 0.0596], ["O", 0.3824, 0.7083, 0.2799], ["O", 0.2141, 0.1582, 0.8618], ["O", 0.8833, 0.4397, 0.0224], ["O", 0.7148, 0.5516, 0.724], ["O", 0.004, 0.9617, 0.6466], ["O", 0.3731, 0.3722, 0.1415], ["O", 0.95, 0.7924, 0.0236], ["P", 0.0036, 0.4747, 0.0889], ["P", 0.0309, 0.8465, 0.619], ["P", 0.2745, 0.9154, 0.5375], ["O", 0.7091, 0.0942, 0.6302], ["O", 0.4547, 0.1242, 0.3579], ["O", 0.6952, 0.4947, 0.9326], ["O", 0.0757, 0.186, 0.376], ["O", 0.9373, 0.428, 0.6673], ["O", 0.7588, 0.9757, 0.3944], ["O", 0.2063, 0.5259, 0.2664], ["P", 0.35, 0.258, 0.0898], ["P", 0.023, 0.42, 0.7671], ["O", 0.0728, 0.9537, 0.2039], ["P", 0.6416, 0.8923, 0.4247], ["O", 0.3181, 0.2567, 0.4658], ["Zr", 0.0157, 0.684, 0.8801], ["O", 0.392, 0.7832, 0.9387], ["O", 0.3429, 0.2919, 0.7337], ["O", 0.9877, 0.312, 0.8384], ["O", 0.9781, 0.4439, 0.2163], ["O", 0.2094, 0.7813, 0.0734]]}, "run_times": ["r²SCAN and HSE06 on the channel in our DFT code, 2 runs (3 to 12 atoms): 22 to 28 s each on 16 vCPUs (AMD EPYC, Intel Xeon).", "melt, quench and vibrations of the glass with PET-MAD, 6 runs (99 atoms): 1,820 to 2,513 s each on 4 vCPUs (AMD EPYC).", "r²SCAN relaxation of the glass in our DFT code, 6 runs (99 atoms): 142 to 941 s each on 16 vCPUs (AMD EPYC, Intel Xeon).", "levels of the glass in our DFT code, once with HSE06 and twice with dielectric-dependent PBE0, 6 runs (99 atoms): 174 to 318 s each on 16 vCPUs (AMD EPYC).", "melt and quench of the film with PET-MAD, 16 runs (134 atoms): 1,453 to 2,413 s each on 4 vCPUs (AMD EPYC, Intel Xeon).", "relaxation of the sheet on the film with PET-MAD and D3, 16 runs (170 atoms): 520 to 1,025 s each on 4 vCPUs (AMD EPYC).", "r²SCAN+rVV10 relaxation of the stack in our DFT code, 16 runs (170 atoms): 60 to 242 s each on 16 vCPUs (AMD EPYC, Intel Xeon)."]}